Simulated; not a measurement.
{"formula": "Sm2Tl", "space_group": "Pmmn", "property": "relaxed structure and formation energy", "method": {"name": "r²SCAN", "program": "our DFT code", "known_error": "On compounds of trivalent lanthanides with 4f in the core in our tests, it missed measured volumes by 1.5% and five formation enthalpies by 0.1 eV per atom on average. Its competing phases and elements may have used one too. Put on one zero, their energies agreed within 0.13 meV per atom in nine of ten, but about one magnetic run in fifty ended in another state."}, "notes": ["A learned potential took the relaxation's first steps, and DFT finished it. No distortion of lower symmetry was looked for, except any that an order of spins or orbitals brings, so the crystal may be unstable against one.", "The values with spin–orbit coupling rest on a further run, with no atom moved and the spins started along c. All the others leave it out. In our tests on six compounds, our DFT code and VASP differed by 0.01 eV per atom on average in the coupling's effect on the formation energy. The coupling's change in the states at the Fermi level is from a coarse mesh of k-points, which in our tests left it up to 0.06 per eV per atom off.", "The hull is built from a list of measured and predicted phases of these elements, in the same method. Most of those were relaxed by a learned potential and then loosely by DFT, which in a few left the potential's cell as it was.", "The states at the Fermi level are averaged over about 0.1 eV.", "A label such as Sm1 counts that element's sites, in the structure's order.", "Sm is calculated as trivalent, with its 4f electrons held in the core, so their moment and levels are left out. Its PAW file is pslibrary's, regenerated with an added f projector that was set by agreement with VASP.", "Its values with spin–orbit coupling are our DFT code's without it, plus the changes that VASP finds in r²SCAN, since our DFT code can't add it with our PAW files that hold 4f electrons in the core.", "r²SCAN can give a metal moments that are too large, or that the real one lacks, and can choose the wrong order."], "caution": "Some of these results are doubtful; see the notes after them.", "structure": {"origin_choice": 2, "cell": {"a": 5.53, "b": 6.84, "c": 9.436}, "sites": [["Sm", "2a", 0.25, 0.25, 0.0755], ["Sm", "2b", 0.25, 0.75, 0.4047], ["Sm", "4e", 0.25, 0.5156, 0.7395], ["Tl", "2a", 0.25, 0.25, 0.416], ["Tl", "2b", 0.25, 0.75, 0.0762]], "relaxed_in": "r²SCAN", "before_relaxation": {"source": "a measured one from the Crystallography Open Database", "space_group": "P6_3/mmc", "cell": {"a": 5.45, "c": 6.79}, "sites": [["Sm", "2a", 0, 0, 0], ["Sm", "2c", "1/3", "2/3", 0.25], ["Tl", "2d", "1/3", "2/3", 0.75]]}}, "values": {"formation_energy_eV_per_atom": -0.4, "energy_above_hull_meV_per_atom": 5, "band_gap_eV": 0.0, "states_at_fermi_level_per_eV_per_atom": 0.46, "unenhanced_sommerfeld_coefficient_mJ_per_K2_per_mol_of_atoms": 1.09, "density_g_per_cm3": 9.4, "volume_Å3_per_atom": 29.74, "magnetic_order_without_4f_moments": "ferromagnetic", "kind_of_order_is_decided_in_this_method": false, "net_moment_without_4f_moments_μB_per_formula_unit": 0.95, "formation_energy_with_spin_orbit_eV_per_atom": -0.425, "band_gap_with_spin_orbit_eV": 0.0, "states_at_fermi_level_with_spin_orbit_per_eV_per_atom": 0.51, "dimensions_of_bonding": 3, "is_polar": false, "nearest_neighbours_Å": {"Sm–Tl": 3.1, "Sm–Sm": 3.21}, "neighbours": {"Sm1": "5 Tl (2 at 3.11, 1 at 3.21 and 2 at 3.42 Å) and 6 Sm (4 at 3.64 and 2 at 3.65 Å)", "Sm2": "5 Tl (1 at 3.10, 2 at 3.24 and 2 at 3.42 Å) and 6 Sm (2 at 3.54 and 4 at 3.58 Å)", "Sm3": "8 Sm at 3.21 to 3.65 Å and 6 Tl at 3.52 to 3.74 Å", "Tl1": "11 Sm at 3.21 to 3.55 Å", "Tl2": "11 Sm at 3.10 to 3.74 Å"}, "lowest_mixture_of_other_formulas": [{"formula": "Sm3Tl2", "space_group": "I4/mcm", "share_of_atoms": 0.833, "formation_energy_eV_per_atom": -0.486, "structure_is_by_analogy": true}, {"formula": "Sm", "share_of_atoms": 0.167}], "energy_above_that_mixture_meV_per_atom": 5}, "measured": ["Measured at an unlisted temperature, in space group P6_3/mmc: a = 5.450 Å and c = 6.790 Å (Delfino et al., Zeitschrift für anorganische und allgemeine Chemie 503, 184, 1983; COD 1527291). The relaxed volume is 2.2% larger. The relaxed crystal is less symmetric than the measured one: its cell's shape differs by strains of up to 0.8%, and its atoms are displaced by up to 0.15 Å. The measured crystal has half as many atoms in its primitive cell.", "Measured on Sm2Tl (P63/mmc): volume 29.11 Å³/atom (diffraction).", "Measured on Sm2Tl (P63/mmc): volume 29.01 Å³/atom (diffraction)."], "notes_on_the_results": {"notes": ["Its only moments lie outside the 4f shells of Sm. The real crystal's order would be set by the 4f moments, which are left out.", "The crystal's relaxation began in space group P6_3/mmc with 6 atoms in the primitive cell, and didn't keep that symmetry.", "The formation energy is relative to rhombohedral Sm (with weak antiferromagnetic 5d moments in r²SCAN; another order or stacking of that metal may lie slightly lower) and hcp Tl.", "Another structure of this formula, one built by analogy with a form of Sm₂Al, in space group Pnma, lies 6 meV per atom above the crystal.", "Another structure of this formula, a measured one (COD 1527291) in space group P6_3/mmc, lies 8 meV per atom above the crystal.", "Formation energies here have false steps from one lanthanide to the next. The energy above the hull mostly cancels these steps. These calculations overstate the lanthanides' contraction. In our r²SCAN tests against measured cells, insulators' volumes were typically 2% too large with Pr or Nd and 1 to 2% too small with Dy to Tm, against 0.5% too large with Y, La or Lu.", "The magnetic order is undecided, since the lowest states are too close to rank with confidence.", "Its lanthanide's own metal may have a lower magnetic order or stacking than we have counted, which could raise the energy above the hull slightly."]}, "run_times": {"relaxation_and_ground_state": ["Our DFT code, r²SCAN single point, 8 runs (6 atoms): from 7 s (294 k-points, light settings) to 45 s (1,152 k-points, spin-polarised) on 4 vCPUs (AMD EPYC), summing to 2.5 min.", "Our DFT code, r²SCAN single point, 8 runs (spin-polarised): from 12 s (12 atoms, 144 k-points, light settings) to 1.7 min (24 atoms, 288 k-points) on 16 vCPUs, summing to 5.5 min.", "Our DFT code, r²SCAN relaxation, 3 runs (spin-polarised): from 11 s (6 atoms, 294 k-points, 4 steps) to 2.9 min (24 atoms, 288 k-points, 4 steps) on 16 vCPUs (AMD EPYC), summing to 4.2 min.", "Our DFT code, r²SCAN single point, 2 runs (6 atoms, 294 k-points, spin-polarised, light settings): 24 to 56 s each on 4 vCPUs (AMD EPYC).", "Our DFT code, r²SCAN single point with band energies (12 atoms, 240 k-points, bands at 138 k-points, spin-polarised): 47 s on 16 vCPUs (AMD EPYC)."]}}